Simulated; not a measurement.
{"formula": "BaZn2As2", "space_group": "Pnma", "property": "relaxed structure and ground state", "method": {"name": "optB86b-vdW", "program": "VASP 6.6.1", "in_general": "The crystal is relaxed with density functional theory in VASP, a plane-wave PAW code, using optB86b-vdW, a nonlocal van der Waals functional, with spin. DFT starts from a learned potential's guess (PET-MAD or PET-OMat) where that lies near the starting structure, and from the starting structure too where the guess goes far. A few collinear magnetic orders are tried wherever a moment survives, and the relaxation keeps the starting symmetry unless such an order lowers it. All this is at 0 K, for perfectly ordered crystals, without zero-point energy, spin–orbit coupling or a Hubbard U. VASP gives the energies, forces and stresses, and our own optimiser moves the atoms and the cell, with the stress corrected for the finite cutoff."}, "values": {"volume_Å3_per_atom": 23.01, "density_g_per_cm3": 6.03, "formation_energy_eV_per_atom": -0.727, "band_gap_eV": 0.26, "least_direct_gap_eV": 0.26, "magnetic_order": "none"}, "structure": {"cell": {"a": 9.964, "b": 4.247, "c": 10.876}, "sites": [["Ba", "4c", 0.2468, 0.25, 0.3259], ["Zn", "4c", 0.0503, 0.25, 0.6183], ["Zn", "4c", 0.0983, 0.25, 0.0495], ["As", "4c", 0.3505, 0.25, 0.0387], ["As", "4c", 0.4772, 0.25, 0.6605]], "relaxed_in": "optB86b-vdW", "starting_structure": "a measured one from the Crystallography Open Database", "before_relaxation": {"space_group": "Pnma", "cell": {"a": 10.01, "b": 4.246, "c": 10.91}, "sites": [["Ba", "4c", 0.2465, 0.25, 0.3248], ["Zn", "4c", 0.0498, 0.25, 0.6154], ["Zn", "4c", 0.0964, 0.25, 0.05], ["As", "4c", 0.348, 0.25, 0.0386], ["As", "4c", 0.4792, 0.25, 0.6618]]}}, "measured": ["Measured at an unlisted temperature: a = 10.010 Å, b = 4.246 Å and c = 10.910 Å (Zeitschrift für Naturforschung B 33, 151, 1978; COD 7221354). The relaxed volume is 0.8% smaller. In the measured cell, the relaxed fractional coordinates put every atom within 0.04 Å of its measured place."], "notes_on_the_results": {"notes": ["Relaxed BaZn₂As₂: space group Pnma, 20 atoms in the primitive cell, 23.01 Å³ per atom, 6.03 g/cm³", "Neighbours: Ba has 7 As (3 at 3.29, 2 at 3.48 and 2 at 3.57 Å) and 3 Zn (1 at 3.35 and 2 at 3.58 Å) [2 more As at 4.21 to 4.30 Å]. Zn1 has 4 As (2 at 2.50, 1 at 2.51 and 1 at 2.62 Å) [ZnAs₄, with angles of 94, 114 and 117°]. Zn2 has 4 As (1 at 2.52, 2 at 2.56 and 1 at 2.58 Å) and 2 Zn at 3.08 Å [ZnAs₄ tetrahedron, angles 106 to 115°]. As1 has 4 Zn (2 at 2.50, 1 at 2.52 and 1 at 2.62 Å) and 3 Ba at 3.29 Å. As2 has 4 Zn (1 at 2.51, 2 at 2.56 and 1 at 2.58 Å) and 4 Ba (2 at 3.48 and 2 at 3.57 Å).", "Formation energy: −0.727 eV per atom, from bcc Ba (space group Im-3m), hcp Zn (space group P6_3/mmc) and grey As (space group R-3m).", "Magnetism: no moments survive from a start with parallel spins.", "Band gap (optB86b-vdW): 0.26 eV, direct, at Γ."]}, "run_times": {"this_calculation": ["VASP, optB86b-vdW single point, 3 runs (20 atoms): from 1.8 min (12 k-points, spin-polarised, light settings) to 2.6 min (40 k-points) on 32 vCPUs (Intel Xeon), summing to 6.8 min.", "The learned potential PET-OMat, finite-difference Hessian to precondition DFT's relaxation (20 atoms): 8 s on 4 vCPUs (Intel Xeon).", "VASP, optB86b-vdW relaxation (20 atoms, 24 k-points, 4 steps): 4.2 min on 32 vCPUs (Intel Xeon).", "VASP, optB86b-vdW single point with band energies (20 atoms, 40 k-points, bands at 105 k-points): 12 min on 32 vCPUs (AMD EPYC).", "Together these used 12 vCPU-hours."]}}